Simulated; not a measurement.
{"formula": "Ba4NiRh2Zn", "space_group": "P-6m2", "property": "core-level shift in X-ray photoemission", "of": {"line": "Ba 3d", "reference": "barium, in space group 229"}, "method": {"name": "r²SCAN without spin–orbit coupling, with a core electron lifted to the Fermi level on one atom in a supercell of 144 atoms, and the valence electrons relaxed (ΔSCF). Our own script subtracts the reference crystal's result", "program": "VASP 6.6.1", "known_error": "Our only tests on magnets were ten lines of Fe, Co, Ni, NiO, Co₃Sn₂S₂, CuBi₂O₄ and VN (to which r²SCAN gives moments), of which divalent Cu's lay 1.5 eV below the measured one, and the others from 0.7 below to 0.4 above, while in ionic oxides without moments most lines were about 1 eV too high."}, "notes": ["The spins were started in the crystal's antiferromagnetic order. The reference, barium, is calculated with no moments allowed, so any shift includes what the moments themselves do.", "The sites of Ba are numbered as the structure lists them, and a value without a site is the mean over its atoms.", "A positive shift is a higher binding energy than the reference's. The initial-state part is from the level's depth in the ground state, and the screening part is positive where the hole is screened less well than in the reference. Satellites, vibrations and surfaces are left out.", "The level's depth is from the crystal's own cell, and the screening part from two runs of the supercell with the same settings, with the hole and without. There the hole's atom is a species of its own, and the others may have softer PAW files.", "The reference was calculated at its measured structure."], "caution": "The crystal's structure or ground state is in some doubt; see the notes after the results.", "values": {"binding_energy_from_the_fermi_level_eV": 779.81, "binding_energy_shift_eV": -0.69, "initial_state_part_eV": -0.89, "screening_part_eV": 0.2, "binding_energy_from_the_fermi_level_by_site_eV": {"Ba1": 780.0, "Ba2": 779.63}, "binding_energy_shift_by_site_eV": {"Ba1": -0.5, "Ba2": -0.87}, "initial_state_part_by_site_eV": {"Ba1": -0.66, "Ba2": -1.11}, "screening_part_by_site_eV": {"Ba1": 0.16, "Ba2": 0.24}, "counted_from": "the Fermi level", "reference_counted_from": "the Fermi level"}, "structure": {"cell": {"a": 4.343, "c": 16.906}, "sites": [["Ba", "2g", 0, 0, 0.3736], ["Ba", "2h", "1/3", "2/3", 0.1189], ["Ni", "1a", 0, 0, 0], ["Rh", "1e", "2/3", "1/3", 0], ["Rh", "1f", "2/3", "1/3", 0.5], ["Zn", "1d", "1/3", "2/3", 0.5]], "relaxed_in": "r²SCAN+rVV10", "starting_structure": "a calculated one from the Open Quantum Materials Database"}, "ground_state": {"method": "r²SCAN+rVV10", "program": "our DFT code", "energy_above_hull_meV_per_atom": 12, "magnetic_order": "antiferromagnetic"}, "notes_on_the_results": {"notes": ["The remaining notes are on the crystal's structure and ground state.", "DFT often gives a metal weak moments that the real one lacks, so this one's may not be real."]}, "run_times": {"this_property": ["VASP, r²SCAN ground state with its core levels, 2 runs: 29 s (1 atom, 15×15×15 k-mesh) and 49 min (16 atoms, 288 k-points, spin-polarised) on 16 vCPUs.", "VASP, r²SCAN ΔSCF core-level binding energy from a ground state and a core-hole run, 3 runs: from 5.8 min (27 atoms, 3×3×3 k-mesh) to 8.0 h (144 atoms, 9 k-points, spin-polarised) on 16 vCPUs, summing to 13 h.", "Together these used 226 vCPU-hours.", "Its runs, timed or not, include those on its reference."]}}